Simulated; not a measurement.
{"formula": "Na2CuMgF6", "space_group": "P2_1/c", "property": "magnetic ordering temperature, exchange couplings and magnons", "method": {"name": "r²SCAN+U (U = 3 eV on Cu) fit to collinear orders' energies, with a classical Monte Carlo", "program": "The DFT code and UppASD 6.0.2", "known_error": "Our tests had too few crystals with such spins to give its error."}, "notes": ["These values belong to the calculated collinear order, which may well not be the real one, and another order would have others.", "The couplings are from the energies of collinear orders, with the relaxed crystal held. 18 runs were made, in cells of up to 40 atoms. The k-meshes have 24 to 48 points.", "The Curie–Weiss temperature is much rougher than an ordering temperature, and can have the wrong sign where couplings compete.", "With the same couplings, quantum spins S would have mean-field and Curie–Weiss temperatures (S + 1)/S times as large as these classical ones.", "With a U the couplings and magnons may still be too strong. Classical spins order too low, which can hide that in the temperature.", "The remaining notes are on the crystal's structure and ground state.", "In our tests on five chlorides and bromides, the gap in r²SCAN with a U was up to 1.5 eV too narrow. We have tested no fluoride, whose gap may be several eV too narrow.", "r²SCAN+U can choose the wrong magnetic order, or give one to a crystal that really has none."], "caution": "The crystal's structure or ground state is in some doubt; see the notes after the results.", "values": {"neel_temperature_K": null}, "structure": {"cell": {"a": 5.397, "b": 5.598, "c": 9.163, "beta": 125.37}, "sites": [["Na", "4e", 0.2682, 0.0585, 0.753], ["Cu", "2a", 0, 0, 0], ["Mg", "2d", 0.5, 0, 0.5], ["F", "4e", 0.1445, 0.0331, 0.2436], ["F", "4e", 0.2571, 0.6919, 0.0536], ["F", "4e", 0.3623, 0.2059, 0.0504]], "relaxed_in": "r²SCAN+U (U = 3 eV on Cu)", "starting_structure": "a calculated one from the Alexandria database"}, "ground_state": {"method": "r²SCAN+U", "program": "dft", "energy_above_hull_meV_per_atom": 12, "magnetic_order": "antiferromagnetic", "kind_of_order_is_decided_in_this_method": false}, "notes_on_the_results": {"notes": ["Without a U, this fit gave KCuF₃ five times its measured temperature, so with spins on Cu none of the figures below is given as a value.", "They are fitted to E = −Σ J e·e over pairs of unit vectors, so a positive J favours parallel spins. There are 7 couplings, out to 9.2 Å, which take in those of longer bonds. The fit has no separate term for one bond within that reach, at 7.78 Å, so its coupling is either missing or taken in by others. The fit misses the energies by 0.00 meV per spin, where those energies span 0.11 meV per spin. The spins are Cu 1.0 μB, by the orders' net moments.", "The chief couplings in meV, each with the first atom's number of such neighbours and how their spins lie: Cu–Cu −0.02 (4 at 5.37 Å, opposed), 0.00 (2 at 5.40 Å, parallel), −0.01 (4 at 5.42 Å, opposed), −0.01 (2 at 5.60 Å, parallel), 0.00 (2 at 7.47 Å, parallel), 0.00 (2 at 7.78 Å, parallel), 0.00 (2 at 9.16 Å, parallel).", "All of one atom's couplings add up to: Cu +0.07 meV. In such a sum each counts as positive where it favours this order. In the model, parallel spins lie 0.11 meV per spin above this order, with the structure held.", "Cooled in UppASD, the model ends in a spiral or canted state, under 0.01 meV per spin below this order. That gain is only 0.5% of the cooled state's energy. In that state the Cu–Cu pairs at 5.37 Å that are opposed in this order have a mean cosine of −0.92, and the Cu–Cu pairs at 5.60 Å that are parallel in this order have a mean cosine of +0.71. That is so near to this order that it counts as the same.", "In a classical Monte Carlo (UppASD) it orders at 0.15 K, against 0.28 K in mean field. Couplings that oppose this order cancel 33% of those that favour it. The Monte Carlo's figure is sensitive to errors in that share. The Curie–Weiss temperature is −0.54 K for these classical spins.", "Since this order isn't stable in the model, it has no magnons.", "The remaining notes are on the crystal's structure and ground state.", "The magnetic order is undecided, since the lowest states are too close to rank with confidence.", "The gap depends on the order: in r²SCAN+U and on the same k-points, another state, with a net moment of 1.0 μB per formula unit, has a gap that is 0.09 eV narrower."]}, "run_times": {"this_property": ["r²SCAN+U single point, 17 runs (spin-polarised): from 6 s to 32 s (both of those: 40 atoms, 24 k-points) on 16 vCPUs, summing to 5.0 min.", "r²SCAN+U single point (20 atoms, 48 k-points, spin-polarised): 40 s on 4 vCPUs (Intel Xeon).", "UppASD, classical Heisenberg Monte Carlo temperature scan with the model's ground state (2 spins and 18 couplings per cell, supercells of some thousands of spins): 23 s on 16 vCPUs (AMD EPYC).", "Together these used 88 vCPU-minutes."]}}